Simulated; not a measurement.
{"formula": "NaBaNiH3", "space_group": "P6_3/mmc", "property": "effective masses", "method": {"name": "r²SCAN without spin–orbit coupling or phonons, as the bare bands' conductivity masses, averaged over each edge's carriers at 300 K", "program": "The DFT code and BoltzTraP2 26.3.1", "known_error": "We have no test on the edges of a gap that may lie between d levels, whose masses depend strongly on the functional."}, "notes": ["A carrier's mass is the harmonic mean over directions.", "The distance to the next band is the least at one k-point, among the states within 0.1 eV of the edge.", "Coordinates of k are in the reciprocal axes of the conventional cell.", "The remaining notes are on the crystal's structure and ground state.", "The gap in r²SCAN is typically 20 to 30% too narrow, by our tests."], "structure": {"cell": {"a": 5.894, "c": 5.75}, "sites": [["Na", "2a", 0, 0, 0], ["Ba", "2c", "1/3", "2/3", 0.25], ["Ni", "2d", "1/3", "2/3", 0.75], ["H", "6h", 0.8212, 0.6424, 0.25]], "relaxed_in": "r²SCAN", "starting_structure": "a calculated one, made by putting other elements into a structure from the Materials Project or the Crystallography Open Database and relaxing it with the learned potential PET-OMat"}, "values": {"electron_mass_mₑ": 0.49, "electron_masses_by_direction_mₑ": {"in the ab plane": 1.0, "along c": 0.24}, "electron_density_of_states_mass_mₑ": 1.1, "effective_density_of_conduction_states_at_300_K_per_cm3": 3e+19, "conduction_bottom_at": "near k = (0, 0, 0.38)", "distance_to_the_next_conduction_band_eV": 0.0, "hole_mass_mₑ": 2.4, "hole_masses_by_direction_mₑ": {"in the ab plane": 2.5, "along c": 2.2}, "hole_density_of_states_mass_mₑ": 4.1, "effective_density_of_valence_states_at_300_K_per_cm3": 2.1e+20, "valence_top_at": "M", "distance_to_the_next_valence_band_eV": 0.3}, "ground_state": {"method": "r²SCAN", "program": "dft", "energy_above_hull_meV_per_atom": 43, "magnetic_order": "none"}, "notes_on_the_results": {"notes": ["The interpolation failed our checks on a uniform k-mesh of 343 points, so these masses are from one of 1,000, with any finer points near the band edges."]}, "run_times": {"this_property": ["r²SCAN single point with band energies, 4 runs (12 atoms, 4×4×4 k-mesh): from 3 s (bands at 1 k-point) to 19 s (bands at 84 k-points) on 4 vCPUs (Intel Xeon), summing to 49 s.", "r²SCAN single point with band energies, 10 runs (12 atoms, 4×4×4 k-mesh): from 3 s (bands at 182 k-points) to 21 s (bands at 712 k-points) on 16 vCPUs, summing to 1.8 min.", "BoltzTraP2, band interpolation and Boltzmann transport (12 atoms, 6 bands, 656 irreducible k-points): 28 s on 4 vCPUs (AMD EPYC).", "BoltzTraP2, band interpolation and Boltzmann transport (12 atoms, 6 bands, 1,868 irreducible k-points): 2.6 min on 32 vCPUs (Intel Xeon).", "Together these used 2.0 vCPU-hours."]}}